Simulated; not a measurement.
{"formula": "La2RuCu", "space_group": "P2_1/m", "property": "orbital make-up of the electronic states", "method": {"name": "r²SCAN, with Löwdin's projections of the states", "program": "our DFT code", "known_error": "In our tests on 61 crystals, our DFT code and VASP agreed within 0.05 eV on a centre and 1 point on a share nine times in ten, but another choice of orbitals often changes a share by 10 to 60% of itself, and typically moves a centre by 0.1 eV, or by 0.3 for an early metal's d and 0.7 for a metal's p."}, "notes": ["Our DFT code projects the states on free atoms' orbitals, made orthogonal by Löwdin's method, and our own script averages over energy, so counts and shares are approximate.", "A shell's centre is the mean energy of the middle 80% of its filled states, over all its element's atoms, and its marks are the means around their 10% and 90% points. Its count includes its share of the bonds, so a formally empty shell has one too.", "Energies are from the Fermi level, and states are counted down to −12 eV, or −17 for La 5d. A shell may have gaps between its marks, so its centre is a mean and needn't be a level. Weight in a distant band can pull a mark far out, and the centre too.", "Densities of states are of both spins, and are converged to about 5%, except beside narrow peaks and in dips. Those at the Fermi level are averaged over about 0.1 eV, so beside a steep edge they take in its tail.", "The rest of the states lies in shells that aren't named, such as most elements' outer s, or in no orbital, as between the atoms. Most metals' empty p shells aren't projected on, so their neighbours' counts and shares take in part of that weight.", "The d shell of La is wide enough to take in part of the neighbours' states, so its weight in the filled states and at the Fermi level can be too high.", "The f shell of La is empty in the free atom, so its count is mixed in from other states, and its weight in the filled states and at the Fermi level depends much on the projection."], "caution": "The crystal's structure or ground state is in some doubt; see the notes after the results.", "structure": {"cell": {"a": 6.143, "b": 4.125, "c": 8.073, "beta": 109.17}, "sites": [["La", "2e", 0.2257, 0.25, 0.4441], ["La", "2e", 0.2261, 0.25, 0.9171], ["Ru", "2e", 0.6607, 0.25, 0.2832], ["Cu", "2e", 0.6397, 0.25, 0.7867]], "relaxed_in": "r²SCAN", "starting_structure": "a calculated one from the Open Quantum Materials Database"}, "values": {"filled_shells": {"La 5d": {"electrons_per_atom": 2.2, "centre_eV": -1.99, "lower_mark_eV": -3.9, "upper_mark_eV": -0.5}, "La 4f": {"electrons_per_atom": 0.2, "centre_eV": -1.61, "lower_mark_eV": -3.4, "upper_mark_eV": -0.4}, "Ru 4d": {"electrons_per_atom": 7.5, "centre_eV": -1.77, "lower_mark_eV": -3.3, "upper_mark_eV": -1.0}, "Cu 3d": {"electrons_per_atom": 9.7, "centre_eV": -3.29, "lower_mark_eV": -3.5, "upper_mark_eV": -2.3}}, "states_at_the_fermi_level_per_eV_per_atom": 0.57, "mean_states_per_eV_per_atom_in_ranges_from_the_fermi_level": {"−1.5 to 0 eV": 0.89, "−0.3 to 0 eV": 0.53, "0 to 0.3 eV": 0.82, "0 to 1.5 eV": 0.99}, "shares_at_the_fermi_level_percent": {"La 5d": 57, "Ru 4d": 13, "La 4f": 5, "Cu 3d": 3, "the rest": 22}, "states_at_the_fermi_level_per_eV_per_atom_of_its_element": {"La 5d": 0.65, "La 4f": 0.061, "Ru 4d": 0.29, "Cu 3d": 0.065}}, "ground_state": {"method": "r²SCAN", "program": "our DFT code", "energy_above_hull_meV_per_atom": 20, "magnetic_order": "none"}, "notes_on_the_results": {"notes": ["Within 1.5 eV of the Fermi level the density of states, per eV and atom and averaged over about 0.1 eV, is highest (2.43) at the lower end of that range. Within 1.5 eV of the Fermi level it is lowest (0.34) at −0.50 eV.", "The remaining notes are on the crystal's structure and ground state.", "Learned potentials relaxed some other structures of this formula and put them higher, and DFT didn't calculate them, so one may still be lower."]}, "run_times": {"this_property": ["Our DFT code, r²SCAN single point with density of states (8 atoms, 270 k-points, 1,728-point k-mesh for the density of states): 49 s on 16 vCPUs (AMD EPYC)."]}}